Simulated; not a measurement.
{"series": "Scattering at the faces of Rh (fcc), with one adsorbed Ta in the cell", "what_changes": "the face", "about": "These values are gathered from the members' own records, and the series may have further members that aren't given here. A pair of members is compared in the methods that have both. The methods disagree on it if two put it in opposite orders, each by more than any stated margin, and it's otherwise too close to tell if one is within that margin. Signs are counted likewise. A percentage is null where the mean size is within the margin. Agreement between methods doesn't show that they're right.", "quantities": [{"quantity": "the defect's cross-section, in Å²", "methods_and_checks": ["Plane-wave PAW DFT in the DFT code gave the probabilities with which the face reflects each Bloch state at the Fermi level of a half-infinite crystal into each other one. Boltzmann's equation then gave what that costs a current along the face, with the crystal's own band velocities and one mean free path for all states. Nothing is fitted. Structures were relaxed in r²SCAN (with rVV10 under a sheet), in cells about 1 nm wide, but for steps and ordered layers. A learned potential first relaxed any defects and roughness, and annealed or melted any cover that was laid at random, which may have ordered. All methods share those structures. Faces and their endings were chosen by their geometry, and not by their energies. drift_lost is 0 for a face that keeps every electron's velocity along it, and 1 for a diffuse one, and it passes 1 where electrons are turned back. One minus it is the specularity that gives a thick film the same resistivity under Fuchs' boundary condition on this crystal's own Fermi surface. That isn't the one that the free-electron formula would fit, nor the share that keeps its wavevector. The added resistivity times the thickness is for one such face on a film that is much thicker than the mean free path, and doesn't depend on that path. Both are means over the current's directions in the face, unless one is named. A point defect's cross-section is the rise in drift_lost over the flat bare face's, times the area for each defect. The atoms are frozen. Left out are roughness on scales beyond the cell, any conduction by surface states or by a covering layer itself, collisions while an electron lingers at the face, and a thin film's own quantised bands. This method missed its lab check. The main method differed from 14 measured rises in resistivity of thin single-crystal films, of 6 elemental metals, by a factor of 1.8 on average (all too low), with a guessed roughness or cover and the other face diffuse. In the one magnet it was over fourfold too low. It differed from 12 measured effects of covering or roughening a face by a factor of 2.0 on average, and on differences between one metal's covers did hardly better than predicting none. Nearly all of those measurements are from one laboratory. No compound has a firm check. Earlier calculations of scattering at faces missed too. For adsorbates in eight small cells, a cutoff of 570 eV, a thicker slab and a denser self-consistent mesh each moved drift_lost by at most 1.5%, four times the summed k-points by at most 3% (but one bare face's by 7%), and a deeper and finer relaxation by at most 6%. Cells 1.5 times as wide moved it by at most 3% for four rough faces and by +13% for an oxidised one, and raised four lone adsorbates' cross-sections by 0 to 23%. A smearing of 0.2 eV can itself change a face's reflections. Quantum wave packets, in tight-binding models fitted to DFT, were run on wide unrelaxed films 4 to 10 nm thick, with a lifetime of 15 fs. Their rise over the bulk's resistivity was the following multiple of this model's for the same finite film: 1.07 to 1.4 for rough Cu(111) and Cu(100), 1.4 to 1.6 for rough Rh(111), 1.6 to 2.4 for rough Mo(100), 0.8 to 0.9 for flat Cu(111), 1.2 to 1.3 for flat Rh(111), and 1.6 to 1.9 for flat Mo(100). On flat Cu(100) they gave a rise of 2 to 4%, where this model gives under 0.5%."], "members": [{"member": "Rh(111)", "note": "It has one in each 100 Å².", "r²SCAN": 17.5, "PBEsol": 16.8, "LAK": 19.0}, {"member": "Rh(100)", "note": "It has one in each 116 Å².", "r²SCAN": 16.1, "PBEsol": 17.1, "LAK": 15.1}], "agreement": {"margin": 1.5, "all methods": {"on_each_member's_sign": {"agree": 2, "disagree": 0}, "on_each_pair's_order": {"agree": 0, "disagree": 0, "too_close_to_tell": 1}}, "PBEsol against r²SCAN": {"on_each_member's_sign": {"agree": 2, "disagree": 0}, "on_each_pair's_order": {"agree": 0, "disagree": 0, "too_close_to_tell": 1}, "mean_difference": 0.15, "mean_absolute_difference_as_percent_of_the_mean_size": 5.1, "mean_absolute_difference_in_changes_between_members_as_percent_of_their_mean_size": null}, "LAK against r²SCAN": {"on_each_member's_sign": {"agree": 2, "disagree": 0}, "on_each_pair's_order": {"agree": 0, "disagree": 0, "too_close_to_tell": 1}, "mean_difference": 0.25, "mean_absolute_difference_as_percent_of_the_mean_size": 7.4, "mean_absolute_difference_in_changes_between_members_as_percent_of_their_mean_size": null}}}, {"quantity": "the rise in resistivity times thickness for one defect on each nm², in µΩ cm nm", "methods_and_checks": ["Plane-wave PAW DFT in the DFT code gave the probabilities with which the face reflects each Bloch state at the Fermi level of a half-infinite crystal into each other one. Boltzmann's equation then gave what that costs a current along the face, with the crystal's own band velocities and one mean free path for all states. Nothing is fitted. Structures were relaxed in r²SCAN (with rVV10 under a sheet), in cells about 1 nm wide, but for steps and ordered layers. A learned potential first relaxed any defects and roughness, and annealed or melted any cover that was laid at random, which may have ordered. All methods share those structures. Faces and their endings were chosen by their geometry, and not by their energies. drift_lost is 0 for a face that keeps every electron's velocity along it, and 1 for a diffuse one, and it passes 1 where electrons are turned back. One minus it is the specularity that gives a thick film the same resistivity under Fuchs' boundary condition on this crystal's own Fermi surface. That isn't the one that the free-electron formula would fit, nor the share that keeps its wavevector. The added resistivity times the thickness is for one such face on a film that is much thicker than the mean free path, and doesn't depend on that path. Both are means over the current's directions in the face, unless one is named. A point defect's cross-section is the rise in drift_lost over the flat bare face's, times the area for each defect. The atoms are frozen. Left out are roughness on scales beyond the cell, any conduction by surface states or by a covering layer itself, collisions while an electron lingers at the face, and a thin film's own quantised bands. This method missed its lab check. The main method differed from 14 measured rises in resistivity of thin single-crystal films, of 6 elemental metals, by a factor of 1.8 on average (all too low), with a guessed roughness or cover and the other face diffuse. In the one magnet it was over fourfold too low. It differed from 12 measured effects of covering or roughening a face by a factor of 2.0 on average, and on differences between one metal's covers did hardly better than predicting none. Nearly all of those measurements are from one laboratory. No compound has a firm check. Earlier calculations of scattering at faces missed too. For adsorbates in eight small cells, a cutoff of 570 eV, a thicker slab and a denser self-consistent mesh each moved drift_lost by at most 1.5%, four times the summed k-points by at most 3% (but one bare face's by 7%), and a deeper and finer relaxation by at most 6%. Cells 1.5 times as wide moved it by at most 3% for four rough faces and by +13% for an oxidised one, and raised four lone adsorbates' cross-sections by 0 to 23%. A smearing of 0.2 eV can itself change a face's reflections. Quantum wave packets, in tight-binding models fitted to DFT, were run on wide unrelaxed films 4 to 10 nm thick, with a lifetime of 15 fs. Their rise over the bulk's resistivity was the following multiple of this model's for the same finite film: 1.07 to 1.4 for rough Cu(111) and Cu(100), 1.4 to 1.6 for rough Rh(111), 1.6 to 2.4 for rough Mo(100), 0.8 to 0.9 for flat Cu(111), 1.2 to 1.3 for flat Rh(111), and 1.6 to 1.9 for flat Mo(100). On flat Cu(100) they gave a rise of 2 to 4%, where this model gives under 0.5%."], "members": [{"member": "Rh(111)", "note": "It has one in each 100 Å².", "r²SCAN": 0.91, "PBEsol": 0.88, "LAK": 0.98}, {"member": "Rh(100)", "note": "It has one in each 116 Å².", "r²SCAN": 1.07, "PBEsol": 1.15, "LAK": 0.99}], "agreement": {"margin": 0.2, "all methods": {"on_each_member's_sign": {"agree": 2, "disagree": 0}, "on_each_pair's_order": {"agree": 0, "disagree": 0, "too_close_to_tell": 1}}, "PBEsol against r²SCAN": {"on_each_member's_sign": {"agree": 2, "disagree": 0}, "on_each_pair's_order": {"agree": 0, "disagree": 0, "too_close_to_tell": 1}, "mean_difference": 0.025, "mean_absolute_difference_as_percent_of_the_mean_size": 5.6, "mean_absolute_difference_in_changes_between_members_as_percent_of_their_mean_size": null}, "LAK against r²SCAN": {"on_each_member's_sign": {"agree": 2, "disagree": 0}, "on_each_pair's_order": {"agree": 0, "disagree": 0, "too_close_to_tell": 1}, "mean_difference": -0.005, "mean_absolute_difference_as_percent_of_the_mean_size": 7.6, "mean_absolute_difference_in_changes_between_members_as_percent_of_their_mean_size": null}}}]}